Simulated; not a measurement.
{"material": "amorphous Ga₀.₅Si₀.₅O₁.₅N₀.₁₇ on 4H-SiC", "family": "amorphous insulators on GaN and silicon carbide", "design": {"channel": "4H-SiC", "host": "Si", "guest": "Ga", "share": 0.5, "nitrogen": 0.1}, "what": "one periodic stack of amorphous Ga₀.₅Si₀.₅O₁.₅N₀.₁₇ and 4H-SiC(0001), with two interfaces", "formula": "Ga21C120H24N7O75Si141", "method": "Quenched from the melt with the learned potential PET-MAD, and partly relaxed in r²SCAN with the channel's inner planes held. The barriers use this stack's line-up, HSE06 edges for the channel, and dielectric-dependent PBE0 edges for the vibrating glass. The channel is two mirrored halves, whose backs are capped with hydrogen and face each other across a gap.", "check_against_measurements": {"summary": "Barriers for holes were compared with 18 photoemission values from three groups, mostly of simple oxides on GaN. A change of insulator within one group's values was 0.63 eV off, against 1.03 eV for predicting no change, but among the metal oxides alone it was hardly better than predicting no change. Barriers for electrons failed the same check (1.6 eV off, no better than no change), and oxynitrides, the interface's own dipole and the other properties are unchecked.", "properties": {"barrier for holes": {"bar": "missed, with an error in a change of 0.63 eV, where 0.5 was allowed and predicting no change gives 1.03", "least_change_taken_as_resolved": "0.65 eV"}}, "failed": {"barrier for electrons": "an error in a change of 1.63 eV, against a bar of 0.50 and 1.60 for predicting no change"}}, "known_limit": "Against 12 measured cases on GaN and SiC, ten of this method's conduction edges were within about 0.8 eV, as often high as low. MgO's was about 3 eV too low, and that of an oxide of Al and Ti 1.5 eV too high. So a change in the barrier for electrons between insulators was no better than predicting none.", "caveats": ["By our own rule, a cell is partly crystallised if its cations' strongest Bragg peak is over half a perfect crystal's. Glassy ones have 0.15 to 0.4 of it, and some lie between.", "The hybrid's gaps of these glasses can miss those of real films by about 2 eV either way. Silica's is 9.9 eV against a measured 8.9 (Afanas'ev and Stesmans, 2000), and MgO's barriers on GaN are 2.3 eV for holes and 0.1 for electrons, against a measured 1.2 and 2.8 (Supardan and colleagues, 2019)."], "against_photoemission": "This very pair wasn't compared. In the check's SiO₂ on 4H-SiC, the insulator's conduction edge over the channel's valence edge is 0.13 eV above one group's measured value, and the barrier for holes is 0.88 eV above one group's measured value. Nitrogen moves the valence edge, and this design may miss by another amount.", "quench_ps": 13.8, "partly_crystallised": false, "strongest_bragg_peak_of_the_cations": 0.201, "barriers_ev": {"electrons": 1.017, "holes": 2.194}, "r2scan_gap_at_one_k_point_ev": 1.881, "largest_force_left_ev_angstrom": 0.084, "structure_from_learned_potential": {"lattice_angstrom": [[9.228, 5.328, 0.0], [-9.228, 5.328, 0.0], [0.0, 0.0, 46.65]], "sites_fractional": [["Si", 0.0072, 0.5076, 0.5865], ["Si", 0.1668, 0.8356, 0.5879], ["Si", 0.9996, 0.002, 0.5868], ["Si", 0.1665, 0.3326, 0.5882], ["Si", 0.3383, 0.6731, 0.5887], ["Si", 0.3346, 0.1757, 0.5898], ["Si", 0.5094, 0.5062, 0.5888], ["Si", 0.6703, 0.8382, 0.5859], ["Si", 0.5036, 0.0053, 0.5803], ["Si", 0.6761, 0.3414, 0.5899], ["Si", 0.8343, 0.6718, 0.5882], ["Si", 0.8393, 0.1703, 0.5872], ["C", 0.1744, 0.6737, 0.5739], ["C", 0.3356, 0.0066, 0.5757], ["C", 0.1686, 0.1685, 0.5739], ["C", 0.3366, 0.5028, 0.5762], ["C", 0.5023, 0.8373, 0.573], ["C", 0.5049, 0.3359, 0.5757], ["C", 0.6699, 0.6714, 0.5734], ["C", 0.8354, 0.0038, 0.5732], ["C", 0.6715, 0.1721, 0.5747], ["C", 0.8369, 0.5059, 0.5742], ["C", 0.0012, 0.8356, 0.5737], ["C", 0.0039, 0.3368, 0.5736], ["Si", 0.1678, 0.6676, 0.5336], ["Si", 0.3329, 0.0014, 0.5334], ["Si", 0.1672, 0.1672, 0.5336], ["Si", 0.3334, 0.5001, 0.5345], ["Si", 0.5, 0.8333, 0.5325], ["Si", 0.5009, 0.334, 0.5345], ["Si", 0.6675, 0.667, 0.5334], ["Si", 0.8341, 0.0006, 0.5331], ["Si", 0.6681, 0.1684, 0.5331], ["Si", 0.8334, 0.5014, 0.5339], ["Si", 0.9994, 0.8329, 0.5335], ["Si", 0.0012, 0.3338, 0.5335], ["C", 0.1667, 0.5, 0.5201], ["C", 0.3333, 0.8333, 0.5201], ["C", 0.1667, 1.0, 0.5201], ["C", 0.3333, 0.3333, 0.5201], ["C", 0.5, 0.6667, 0.5201], ["C", 0.5, 0.1667, 0.5201], ["C", 0.6667, 0.5, 0.5201], ["C", 0.8333, 0.8333, 0.5201], ["C", 0.6667, 1.0, 0.5201], ["C", 0.8333, 0.3333, 0.5201], ["C", 0.0, 0.6667, 0.5201], ["C", 0.0, 0.1667, 0.5201], ["Si", 0.1667, 0.5, 0.4795], ["Si", 0.3333, 0.8333, 0.4795], ["Si", 0.1667, 1.0, 0.4795], ["Si", 0.3333, 0.3333, 0.4795], ["Si", 0.5, 0.6667, 0.4795], ["Si", 0.5, 0.1667, 0.4795], ["Si", 0.6667, 0.5, 0.4795], ["Si", 0.8333, 0.8333, 0.4795], ["Si", 0.6667, 1.0, 0.4795], ["Si", 0.8333, 0.3333, 0.4795], ["Si", 0.0, 0.6667, 0.4795], ["Si", 0.0, 0.1667, 0.4795], ["C", 0.1667, 0.6667, 0.466], ["C", 0.3333, 0.0, 0.466], ["C", 0.1667, 0.1667, 0.466], ["C", 0.3333, 0.5, 0.466], ["C", 0.5, 0.8333, 0.466], ["C", 0.5, 0.3333, 0.466], ["C", 0.6667, 0.6667, 0.466], ["C", 0.8333, 0.0, 0.466], ["C", 0.6667, 0.1667, 0.466], ["C", 0.8333, 0.5, 0.466], ["C", 0.0, 0.8333, 0.466], ["C", 0.0, 0.3333, 0.466], ["Si", 0.1667, 0.6667, 0.4255], ["Si", 0.3333, 0.0, 0.4255], ["Si", 0.1667, 0.1667, 0.4255], ["Si", 0.3333, 0.5, 0.4255], ["Si", 0.5, 0.8333, 0.4255], ["Si", 0.5, 0.3333, 0.4255], ["Si", 0.6667, 0.6667, 0.4255], ["Si", 0.8333, 0.0, 0.4255], ["Si", 0.6667, 0.1667, 0.4255], ["Si", 0.8333, 0.5, 0.4255], ["Si", 0.0, 0.8333, 0.4255], ["Si", 0.0, 0.3333, 0.4255], ["C", 1.0, 0.5, 0.4121], ["C", 0.1667, 0.8333, 0.4121], ["C", 0.0, 0.0, 0.4121], ["C", 0.1667, 0.3333, 0.4121], ["C", 0.3333, 0.6667, 0.4121], ["C", 0.3333, 0.1667, 0.4121], ["C", 0.5, 0.5, 0.4121], ["C", 0.6667, 0.8333, 0.4121], ["C", 0.5, 1.0, 0.4121], ["C", 0.6667, 0.3333, 0.4121], ["C", 0.8333, 0.6667, 0.4121], ["C", 0.8333, 0.1667, 0.4121], ["Si", 1.0, 0.5, 0.3716], ["Si", 0.1667, 0.8333, 0.3716], ["Si", 0.0, 0.0, 0.3716], ["Si", 0.1667, 0.3333, 0.3716], ["Si", 0.3333, 0.6667, 0.3716], ["Si", 0.3333, 0.1667, 0.3716], ["Si", 0.5, 0.5, 0.3716], ["Si", 0.6667, 0.8333, 0.3716], ["Si", 0.5, 1.0, 0.3716], ["Si", 0.6667, 0.3333, 0.3716], ["Si", 0.8333, 0.6667, 0.3716], ["Si", 0.8333, 0.1667, 0.3716], ["C", 0.1667, 0.6667, 0.358], ["C", 0.3333, 0.0, 0.358], ["C", 0.1667, 0.1667, 0.358], ["C", 0.3333, 0.5, 0.358], ["C", 0.5, 0.8333, 0.358], ["C", 0.5, 0.3333, 0.358], ["C", 0.6667, 0.6667, 0.358], ["C", 0.8333, 0.0, 0.358], ["C", 0.6667, 0.1667, 0.358], ["C", 0.8333, 0.5, 0.358], ["C", 0.0, 0.8333, 0.358], ["C", 0.0, 0.3333, 0.358], ["H", 0.1667, 0.6667, 0.3351], ["H", 0.3333, 0.0, 0.3351], ["H", 0.1667, 0.1667, 0.3351], ["H", 0.3333, 0.5, 0.3351], ["H", 0.5, 0.8333, 0.3351], ["H", 0.5, 0.3333, 0.3351], ["H", 0.6667, 0.6667, 0.3351], ["H", 0.8333, 0.0, 0.3351], ["H", 0.6667, 0.1667, 0.3351], ["H", 0.8333, 0.5, 0.3351], ["H", 0.0, 0.8333, 0.3351], ["H", 0.0, 0.3333, 0.3351], ["Si", 0.0038, 0.509, 0.9999], ["Si", 0.1704, 0.8447, 0.0002], ["Si", 0.992, 0.9957, 0.9975], ["Si", 0.1671, 0.3355, 0.9992], ["Si", 0.3324, 0.6673, 0.0003], ["Si", 0.338, 0.1749, 0.9997], ["Si", 0.5026, 0.5041, 0.0004], ["Si", 0.6647, 0.8376, 0.0017], ["Si", 0.4927, 0.0025, 0.001], ["Si", 0.6687, 0.3384, 0.0002], ["Si", 0.8329, 0.6688, 0.0015], ["Si", 0.8294, 0.1676, 0.999], ["C", 0.1683, 0.6739, 0.0133], ["C", 0.3334, 0.0068, 0.0144], ["C", 0.1632, 0.165, 0.0114], ["C", 0.3333, 0.5011, 0.0136], ["C", 0.498, 0.8372, 0.0134], ["C", 0.5029, 0.3383, 0.0142], ["C", 0.6678, 0.6722, 0.0139], ["C", 0.8327, 0.0037, 0.0135], ["C", 0.6634, 0.1677, 0.0129], ["C", 0.8353, 0.5035, 0.0138], ["C", 0.0001, 0.8358, 0.0131], ["C", 0.9985, 0.3368, 0.0118], ["Si", 0.1667, 0.6678, 0.0539], ["Si", 0.3335, 0.0013, 0.0545], ["Si", 0.1656, 0.166, 0.053], ["Si", 0.3331, 0.4997, 0.0539], ["Si", 0.4997, 0.8341, 0.0542], ["Si", 0.5003, 0.334, 0.0541], ["Si", 0.6668, 0.6676, 0.0543], ["Si", 0.8339, 0.001, 0.0538], ["Si", 0.6659, 0.1666, 0.0538], ["Si", 0.8338, 0.5006, 0.0542], ["Si", 0.0003, 0.8341, 0.0538], ["Si", 0.9997, 0.3338, 0.0533], ["C", 0.1667, 0.5, 0.0674], ["C", 0.3333, 0.8333, 0.0674], ["C", 0.1667, 1.0, 0.0674], ["C", 0.3333, 0.3333, 0.0674], ["C", 0.5, 0.6667, 0.0674], ["C", 0.5, 0.1667, 0.0674], ["C", 0.6667, 0.5, 0.0674], ["C", 0.8333, 0.8333, 0.0674], ["C", 0.6667, 1.0, 0.0674], ["C", 0.8333, 0.3333, 0.0674], ["C", 0.0, 0.6667, 0.0674], ["C", 0.0, 0.1667, 0.0674], ["Si", 0.1667, 0.5, 0.1079], ["Si", 0.3333, 0.8333, 0.1079], ["Si", 0.1667, 1.0, 0.1079], ["Si", 0.3333, 0.3333, 0.1079], ["Si", 0.5, 0.6667, 0.1079], ["Si", 0.5, 0.1667, 0.1079], ["Si", 0.6667, 0.5, 0.1079], ["Si", 0.8333, 0.8333, 0.1079], ["Si", 0.6667, 1.0, 0.1079], ["Si", 0.8333, 0.3333, 0.1079], ["Si", 0.0, 0.6667, 0.1079], ["Si", 0.0, 0.1667, 0.1079], ["C", 0.1667, 0.6667, 0.1215], ["C", 0.3333, 0.0, 0.1215], ["C", 0.1667, 0.1667, 0.1215], ["C", 0.3333, 0.5, 0.1215], ["C", 0.5, 0.8333, 0.1215], ["C", 0.5, 0.3333, 0.1215], ["C", 0.6667, 0.6667, 0.1215], ["C", 0.8333, 0.0, 0.1215], ["C", 0.6667, 0.1667, 0.1215], ["C", 0.8333, 0.5, 0.1215], ["C", 0.0, 0.8333, 0.1215], ["C", 0.0, 0.3333, 0.1215], ["Si", 0.1667, 0.6667, 0.1619], ["Si", 0.3333, 0.0, 0.1619], ["Si", 0.1667, 0.1667, 0.1619], ["Si", 0.3333, 0.5, 0.1619], ["Si", 0.5, 0.8333, 0.1619], ["Si", 0.5, 0.3333, 0.1619], ["Si", 0.6667, 0.6667, 0.1619], ["Si", 0.8333, 0.0, 0.1619], ["Si", 0.6667, 0.1667, 0.1619], ["Si", 0.8333, 0.5, 0.1619], ["Si", 0.0, 0.8333, 0.1619], ["Si", 0.0, 0.3333, 0.1619], ["C", 1.0, 0.5, 0.1753], ["C", 0.1667, 0.8333, 0.1753], ["C", 0.0, 0.0, 0.1753], ["C", 0.1667, 0.3333, 0.1753], ["C", 0.3333, 0.6667, 0.1753], ["C", 0.3333, 0.1667, 0.1753], ["C", 0.5, 0.5, 0.1753], ["C", 0.6667, 0.8333, 0.1753], ["C", 0.5, 1.0, 0.1753], ["C", 0.6667, 0.3333, 0.1753], ["C", 0.8333, 0.6667, 0.1753], ["C", 0.8333, 0.1667, 0.1753], ["Si", 1.0, 0.5, 0.2159], ["Si", 0.1667, 0.8333, 0.2159], ["Si", 0.0, 0.0, 0.2159], ["Si", 0.1667, 0.3333, 0.2159], ["Si", 0.3333, 0.6667, 0.2159], ["Si", 0.3333, 0.1667, 0.2159], ["Si", 0.5, 0.5, 0.2159], ["Si", 0.6667, 0.8333, 0.2159], ["Si", 0.5, 1.0, 0.2159], ["Si", 0.6667, 0.3333, 0.2159], ["Si", 0.8333, 0.6667, 0.2159], ["Si", 0.8333, 0.1667, 0.2159], ["C", 0.1667, 0.6667, 0.2294], ["C", 0.3333, 0.0, 0.2294], ["C", 0.1667, 0.1667, 0.2294], ["C", 0.3333, 0.5, 0.2294], ["C", 0.5, 0.8333, 0.2294], ["C", 0.5, 0.3333, 0.2294], ["C", 0.6667, 0.6667, 0.2294], ["C", 0.8333, 0.0, 0.2294], ["C", 0.6667, 0.1667, 0.2294], ["C", 0.8333, 0.5, 0.2294], ["C", 0.0, 0.8333, 0.2294], ["C", 0.0, 0.3333, 0.2294], ["H", 0.1667, 0.6667, 0.2524], ["H", 0.3333, 0.0, 0.2524], ["H", 0.1667, 0.1667, 0.2524], ["H", 0.3333, 0.5, 0.2524], ["H", 0.5, 0.8333, 0.2524], ["H", 0.5, 0.3333, 0.2524], ["H", 0.6667, 0.6667, 0.2524], ["H", 0.8333, 0.0, 0.2524], ["H", 0.6667, 0.1667, 0.2524], ["H", 0.8333, 0.5, 0.2524], ["H", 0.0, 0.8333, 0.2524], ["H", 0.0, 0.3333, 0.2524], ["Ga", 0.239, 0.0484, 0.8815], ["O", 0.3496, 0.909, 0.7641], ["O", 0.3612, 0.1842, 0.9652], ["O", 0.0582, 0.0412, 0.8741], ["O", 0.9052, 0.5231, 0.676], ["Si", 0.9003, 0.6355, 0.8029], ["O", 0.2782, 0.8066, 0.8171], ["Si", 0.6057, 0.4263, 0.7985], ["O", 0.3467, 0.3928, 0.6658], ["N", 0.3987, 0.6001, 0.725], ["Si", 0.9868, 0.5595, 0.7443], ["Ga", 0.5269, 0.2135, 0.8931], ["O", 0.6104, 0.5547, 0.7783], ["O", 0.1519, 0.4709, 0.9179], ["Si", 0.3866, 0.8368, 0.7907], ["O", 0.8001, 0.7183, 0.8643], ["Ga", 0.9186, 0.2023, 0.7959], ["O", 0.2567, 0.0715, 0.7069], ["O", 0.8739, 0.7639, 0.7916], ["O", 0.9608, 0.6708, 0.7242], ["N", 0.5819, 0.935, 0.7122], ["O", 0.5958, 0.3768, 0.9142], ["O", 0.5447, 0.7008, 0.6668], ["O", 0.2697, 0.7978, 0.9218], ["N", 0.1731, 0.8654, 0.8665], ["O", 0.818, 0.0604, 0.8225], ["O", 0.0254, 0.1496, 0.77], ["Si", 0.2483, 0.26, 0.6461], ["Si", 0.1796, 0.3453, 0.9298], ["Ga", 0.6995, 0.2574, 0.7544], ["O", 0.171, 0.3004, 0.7203], ["O", 0.1943, 0.8813, 0.9653], ["O", 0.5306, 0.9397, 0.6547], ["Ga", 0.7174, 0.5669, 0.8962], ["O", 0.1612, 0.8465, 0.622], ["O", 0.4671, 0.3582, 0.714], ["Ga", 0.5762, 0.7624, 0.7237], ["O", 0.8267, 0.6626, 0.9655], ["O", 0.1518, 0.5894, 0.7425], ["Si", 0.0893, 0.0103, 0.6951], ["O", 0.8085, 0.1534, 0.964], ["Ga", 0.0101, 0.8492, 0.6396], ["N", 0.7185, 0.8252, 0.7523], ["Si", 0.3817, 0.2019, 0.7276], ["O", 0.5793, 0.9533, 0.9137], ["Ga", 0.8625, 0.0182, 0.7461], ["O", 0.1608, 0.5833, 0.8527], ["O", 0.4763, 0.3733, 0.8218], ["Si", 0.6527, 0.027, 0.6805], ["Ga", 0.7986, 0.804, 0.9468], ["O", 0.3687, 0.7021, 0.6232], ["Si", 0.658, 0.9199, 0.8229], ["O", 0.3304, 0.6675, 0.9661], ["Ga", 0.8354, 0.5032, 0.9464], ["O", 0.8435, 0.1775, 0.6217], ["O", 0.8331, 0.6888, 0.624], ["Si", 0.4192, 0.3923, 0.8523], ["O", 0.5456, 0.9454, 0.8039], ["O", 0.237, 0.418, 0.7701], ["O", 0.4767, 0.9934, 0.9634], ["O", 0.3765, 0.6895, 0.7789], ["Ga", 0.1904, 0.623, 0.9394], ["O", 0.8219, 0.0584, 0.8882], ["O", 0.7557, 0.5068, 0.8172], ["O", 0.0093, 0.5335, 0.9639], ["Si", 0.9052, 0.6662, 0.6912], ["Ga", 0.6525, 0.9998, 0.9485], ["O", 0.6895, 0.193, 0.6834], ["Ga", 0.8637, 0.3437, 0.6972], ["O", 0.518, 0.5086, 0.966], ["O", 0.6554, 0.8358, 0.6205], ["O", 0.3588, 0.0684, 0.9153], ["O", 0.7935, 0.0111, 0.6738], ["O", 0.3289, 0.3609, 0.9187], ["Ga", 0.4581, 0.9661, 0.7328], ["O", 0.2861, 0.4198, 0.8467], ["O", 0.6549, 0.7746, 0.8111], ["Si", 0.2887, 0.5713, 0.7534], ["O", 0.5315, 0.5118, 0.6228], ["Ga", 0.9398, 0.1453, 0.6521], ["O", 0.0427, 0.3692, 0.8145], ["O", 0.023, 0.5188, 0.6204], ["O", 0.9591, 0.9622, 0.963], ["O", 0.6611, 0.8418, 0.9656], ["Si", 0.7105, 0.7308, 0.7817], ["Ga", 0.9875, 0.8308, 0.8607], ["Si", 0.5171, 0.7909, 0.6425], ["O", 0.0362, 0.2926, 0.8675], ["O", 0.1129, 0.1312, 0.6669], ["O", 0.509, 0.1566, 0.7334], ["O", 0.5428, 0.5294, 0.8715], ["Ga", 0.3514, 0.4342, 0.7038], ["O", 0.2924, 0.2015, 0.7565], ["Ga", 0.8758, 0.3953, 0.6428], ["O", 0.9811, 0.0127, 0.7184], ["Si", 0.3241, 0.9393, 0.9411], ["O", 0.008, 0.6969, 0.8305], ["O", 0.9856, 0.9952, 0.6217], ["Si", 0.6536, 0.0132, 0.8828], ["Si", 0.1811, 0.2648, 0.7535], ["O", 0.8779, 0.5724, 0.9105], ["O", 0.1562, 0.3055, 0.6235], ["O", 0.685, 0.3513, 0.9653], ["Si", 0.1307, 0.4187, 0.8442], ["O", 0.607, 0.2971, 0.782], ["N", 0.5961, 0.874, 0.8583], ["Si", 0.9942, 0.1499, 0.8857], ["O", 0.7024, 0.347, 0.6241], ["O", 0.969, 0.323, 0.6677], ["Ga", 0.6512, 0.6193, 0.6518], ["O", 0.7391, 0.6286, 0.6854], ["Si", 0.1697, 0.7356, 0.8433], ["Ga", 0.4553, 0.3511, 0.9431], ["O", 0.3207, 0.1882, 0.625], ["O", 0.0537, 0.1893, 0.9178], ["O", 0.1691, 0.3381, 0.9646], ["N", 0.018, 0.8425, 0.6788], ["O", 0.6998, 0.7232, 0.9132], ["O", 0.624, 0.1443, 0.8741], ["N", 0.8628, 0.3891, 0.7346], ["Ga", 0.638, 0.7382, 0.873], ["O", 0.7813, 0.1387, 0.7652], ["O", 0.3866, 0.2357, 0.8696], ["O", 0.9653, 0.5829, 0.7781]]}, "structure_after_r2scan": {"lattice_angstrom": [[9.228, 5.328, 0.0], [-9.228, 5.328, 0.0], [0.0, 0.0, 46.65]], "sites_fractional": [["Si", 0.0054, 0.5039, 0.5868], ["Si", 0.1645, 0.8322, 0.5879], ["Si", 0.9965, 0.9978, 0.587], ["Si", 0.1648, 0.3286, 0.5887], ["Si", 0.3353, 0.6682, 0.5885], ["Si", 0.3322, 0.1709, 0.5895], ["Si", 0.5064, 0.5014, 0.5886], ["Si", 0.6671, 0.8339, 0.5861], ["Si", 0.5015, 0.0016, 0.5807], ["Si", 0.674, 0.3372, 0.5899], ["Si", 0.8314, 0.6672, 0.5881], ["Si", 0.8368, 0.1665, 0.5872], ["C", 0.1718, 0.6702, 0.574], ["C", 0.3337, 0.0031, 0.5755], ["C", 0.1659, 0.1648, 0.5741], ["C", 0.3342, 0.4989, 0.5761], ["C", 0.4999, 0.8339, 0.5731], ["C", 0.5027, 0.3322, 0.5756], ["C", 0.6673, 0.6678, 0.5735], ["C", 0.8328, 0.9999, 0.5734], ["C", 0.6694, 0.1685, 0.5744], ["C", 0.8354, 0.5026, 0.5743], ["C", 0.9988, 0.8325, 0.5738], ["C", 0.0024, 0.3337, 0.5739], ["Si", 0.1673, 0.6669, 0.5338], ["Si", 0.3328, 0.0008, 0.5334], ["Si", 0.1666, 0.1666, 0.5338], ["Si", 0.3328, 0.4991, 0.5346], ["Si", 0.4997, 0.8329, 0.5326], ["Si", 0.5006, 0.3332, 0.5345], ["Si", 0.6672, 0.6665, 0.5335], ["Si", 0.8337, 1.0, 0.5333], ["Si", 0.6675, 0.1676, 0.5331], ["Si", 0.8332, 0.5008, 0.534], ["Si", 0.999, 0.8323, 0.5337], ["Si", 0.0011, 0.3332, 0.5337], ["C", 0.1667, 0.5, 0.5201], ["C", 0.3333, 0.8333, 0.5201], ["C", 0.1667, 1.0, 0.5201], ["C", 0.3333, 0.3333, 0.5201], ["C", 0.5, 0.6667, 0.5201], ["C", 0.5, 0.1667, 0.5201], ["C", 0.6667, 0.5, 0.5201], ["C", 0.8333, 0.8333, 0.5201], ["C", 0.6667, 1.0, 0.5201], ["C", 0.8333, 0.3333, 0.5201], ["C", 0.0, 0.6667, 0.5201], ["C", 0.0, 0.1667, 0.5201], ["Si", 0.1667, 0.5, 0.4795], ["Si", 0.3333, 0.8333, 0.4795], ["Si", 0.1667, 1.0, 0.4795], ["Si", 0.3333, 0.3333, 0.4795], ["Si", 0.5, 0.6667, 0.4795], ["Si", 0.5, 0.1667, 0.4795], ["Si", 0.6667, 0.5, 0.4795], ["Si", 0.8333, 0.8333, 0.4795], ["Si", 0.6667, 1.0, 0.4795], ["Si", 0.8333, 0.3333, 0.4795], ["Si", 0.0, 0.6667, 0.4795], ["Si", 0.0, 0.1667, 0.4795], ["C", 0.1667, 0.6667, 0.466], ["C", 0.3333, 0.0, 0.466], ["C", 0.1667, 0.1667, 0.466], ["C", 0.3333, 0.5, 0.466], ["C", 0.5, 0.8333, 0.466], ["C", 0.5, 0.3333, 0.466], ["C", 0.6667, 0.6667, 0.466], ["C", 0.8333, 0.0, 0.466], ["C", 0.6667, 0.1667, 0.466], ["C", 0.8333, 0.5, 0.466], ["C", 0.0, 0.8333, 0.466], ["C", 0.0, 0.3333, 0.466], ["Si", 0.1667, 0.6667, 0.4255], ["Si", 0.3333, 0.0, 0.4255], ["Si", 0.1667, 0.1667, 0.4255], ["Si", 0.3333, 0.5, 0.4255], ["Si", 0.5, 0.8333, 0.4255], ["Si", 0.5, 0.3333, 0.4255], ["Si", 0.6667, 0.6667, 0.4255], ["Si", 0.8333, 0.0, 0.4255], ["Si", 0.6667, 0.1667, 0.4255], ["Si", 0.8333, 0.5, 0.4255], ["Si", 0.0, 0.8333, 0.4255], ["Si", 0.0, 0.3333, 0.4255], ["C", 1.0, 0.5, 0.4121], ["C", 0.1667, 0.8333, 0.4121], ["C", 0.0, 0.0, 0.4121], ["C", 0.1667, 0.3333, 0.4121], ["C", 0.3333, 0.6667, 0.4121], ["C", 0.3333, 0.1667, 0.4121], ["C", 0.5, 0.5, 0.4121], ["C", 0.6667, 0.8333, 0.4121], ["C", 0.5, 1.0, 0.4121], ["C", 0.6667, 0.3333, 0.4121], ["C", 0.8333, 0.6667, 0.4121], ["C", 0.8333, 0.1667, 0.4121], ["Si", 1.0, 0.5, 0.3716], ["Si", 0.1667, 0.8333, 0.3716], ["Si", 0.0, 0.0, 0.3716], ["Si", 0.1667, 0.3333, 0.3716], ["Si", 0.3333, 0.6667, 0.3716], ["Si", 0.3333, 0.1667, 0.3716], ["Si", 0.5, 0.5, 0.3716], ["Si", 0.6667, 0.8333, 0.3716], ["Si", 0.5, 1.0, 0.3716], ["Si", 0.6667, 0.3333, 0.3716], ["Si", 0.8333, 0.6667, 0.3716], ["Si", 0.8333, 0.1667, 0.3716], ["C", 0.1667, 0.6667, 0.358], ["C", 0.3333, 0.0, 0.358], ["C", 0.1667, 0.1667, 0.358], ["C", 0.3333, 0.5, 0.358], ["C", 0.5, 0.8333, 0.358], ["C", 0.5, 0.3333, 0.358], ["C", 0.6667, 0.6667, 0.358], ["C", 0.8333, 0.0, 0.358], ["C", 0.6667, 0.1667, 0.358], ["C", 0.8333, 0.5, 0.358], ["C", 0.0, 0.8333, 0.358], ["C", 0.0, 0.3333, 0.358], ["H", 0.1667, 0.6667, 0.3351], ["H", 0.3333, 0.0, 0.3351], ["H", 0.1667, 0.1667, 0.3351], ["H", 0.3333, 0.5, 0.3351], ["H", 0.5, 0.8333, 0.3351], ["H", 0.5, 0.3333, 0.3351], ["H", 0.6667, 0.6667, 0.3351], ["H", 0.8333, 0.0, 0.3351], ["H", 0.6667, 0.1667, 0.3351], ["H", 0.8333, 0.5, 0.3351], ["H", 0.0, 0.8333, 0.3351], ["H", 0.0, 0.3333, 0.3351], ["Si", 0.0026, 0.5042, 0.0001], ["Si", 0.1684, 0.8394, 0.0002], ["Si", 0.9895, 0.9903, 0.9973], ["Si", 0.1651, 0.3303, 0.9992], ["Si", 0.3308, 0.6624, 0.0003], ["Si", 0.3359, 0.1699, 0.9996], ["Si", 0.5005, 0.4991, 0.0], ["Si", 0.6633, 0.8327, 0.0016], ["Si", 0.4911, 0.9977, 0.001], ["Si", 0.6668, 0.3339, 0.0002], ["Si", 0.832, 0.6645, 0.0014], ["Si", 0.8269, 0.1627, 0.9988], ["C", 0.1671, 0.6698, 0.0133], ["C", 0.3317, 0.0024, 0.0143], ["C", 0.1616, 0.161, 0.0114], ["C", 0.3317, 0.4967, 0.0135], ["C", 0.4967, 0.8329, 0.0134], ["C", 0.5012, 0.3343, 0.0141], ["C", 0.6661, 0.6675, 0.0137], ["C", 0.8311, 0.9997, 0.0134], ["C", 0.6617, 0.1639, 0.0129], ["C", 0.8342, 0.4995, 0.0138], ["C", 0.9988, 0.8317, 0.0131], ["C", 0.9971, 0.3323, 0.0117], ["Si", 0.1665, 0.6672, 0.0539], ["Si", 0.3333, 0.0007, 0.0544], ["Si", 0.1652, 0.165, 0.0529], ["Si", 0.3329, 0.4988, 0.0538], ["Si", 0.4995, 0.8334, 0.0541], ["Si", 0.5, 0.3333, 0.054], ["Si", 0.6665, 0.6668, 0.0542], ["Si", 0.8336, 0.0004, 0.0538], ["Si", 0.6653, 0.1658, 0.0538], ["Si", 0.8337, 0.5, 0.0542], ["Si", 0.0001, 0.8334, 0.0538], ["Si", 0.9993, 0.3328, 0.0533], ["C", 0.1667, 0.5, 0.0674], ["C", 0.3333, 0.8333, 0.0674], ["C", 0.1667, 1.0, 0.0674], ["C", 0.3333, 0.3333, 0.0674], ["C", 0.5, 0.6667, 0.0674], ["C", 0.5, 0.1667, 0.0674], ["C", 0.6667, 0.5, 0.0674], ["C", 0.8333, 0.8333, 0.0674], ["C", 0.6667, 1.0, 0.0674], ["C", 0.8333, 0.3333, 0.0674], ["C", 0.0, 0.6667, 0.0674], ["C", 0.0, 0.1667, 0.0674], ["Si", 0.1667, 0.5, 0.1079], ["Si", 0.3333, 0.8333, 0.1079], ["Si", 0.1667, 1.0, 0.1079], ["Si", 0.3333, 0.3333, 0.1079], ["Si", 0.5, 0.6667, 0.1079], ["Si", 0.5, 0.1667, 0.1079], ["Si", 0.6667, 0.5, 0.1079], ["Si", 0.8333, 0.8333, 0.1079], ["Si", 0.6667, 1.0, 0.1079], ["Si", 0.8333, 0.3333, 0.1079], ["Si", 0.0, 0.6667, 0.1079], ["Si", 0.0, 0.1667, 0.1079], ["C", 0.1667, 0.6667, 0.1215], ["C", 0.3333, 0.0, 0.1215], ["C", 0.1667, 0.1667, 0.1215], ["C", 0.3333, 0.5, 0.1215], ["C", 0.5, 0.8333, 0.1215], ["C", 0.5, 0.3333, 0.1215], ["C", 0.6667, 0.6667, 0.1215], ["C", 0.8333, 0.0, 0.1215], ["C", 0.6667, 0.1667, 0.1215], ["C", 0.8333, 0.5, 0.1215], ["C", 0.0, 0.8333, 0.1215], ["C", 0.0, 0.3333, 0.1215], ["Si", 0.1667, 0.6667, 0.1619], ["Si", 0.3333, 0.0, 0.1619], ["Si", 0.1667, 0.1667, 0.1619], ["Si", 0.3333, 0.5, 0.1619], ["Si", 0.5, 0.8333, 0.1619], ["Si", 0.5, 0.3333, 0.1619], ["Si", 0.6667, 0.6667, 0.1619], ["Si", 0.8333, 0.0, 0.1619], ["Si", 0.6667, 0.1667, 0.1619], ["Si", 0.8333, 0.5, 0.1619], ["Si", 0.0, 0.8333, 0.1619], ["Si", 0.0, 0.3333, 0.1619], ["C", 1.0, 0.5, 0.1753], ["C", 0.1667, 0.8333, 0.1753], ["C", 0.0, 0.0, 0.1753], ["C", 0.1667, 0.3333, 0.1753], ["C", 0.3333, 0.6667, 0.1753], ["C", 0.3333, 0.1667, 0.1753], ["C", 0.5, 0.5, 0.1753], ["C", 0.6667, 0.8333, 0.1753], ["C", 0.5, 1.0, 0.1753], ["C", 0.6667, 0.3333, 0.1753], ["C", 0.8333, 0.6667, 0.1753], ["C", 0.8333, 0.1667, 0.1753], ["Si", 1.0, 0.5, 0.2159], ["Si", 0.1667, 0.8333, 0.2159], ["Si", 0.0, 0.0, 0.2159], ["Si", 0.1667, 0.3333, 0.2159], ["Si", 0.3333, 0.6667, 0.2159], ["Si", 0.3333, 0.1667, 0.2159], ["Si", 0.5, 0.5, 0.2159], ["Si", 0.6667, 0.8333, 0.2159], ["Si", 0.5, 1.0, 0.2159], ["Si", 0.6667, 0.3333, 0.2159], ["Si", 0.8333, 0.6667, 0.2159], ["Si", 0.8333, 0.1667, 0.2159], ["C", 0.1667, 0.6667, 0.2294], ["C", 0.3333, 0.0, 0.2294], ["C", 0.1667, 0.1667, 0.2294], ["C", 0.3333, 0.5, 0.2294], ["C", 0.5, 0.8333, 0.2294], ["C", 0.5, 0.3333, 0.2294], ["C", 0.6667, 0.6667, 0.2294], ["C", 0.8333, 0.0, 0.2294], ["C", 0.6667, 0.1667, 0.2294], ["C", 0.8333, 0.5, 0.2294], ["C", 0.0, 0.8333, 0.2294], ["C", 0.0, 0.3333, 0.2294], ["H", 0.1667, 0.6667, 0.2524], ["H", 0.3333, 0.0, 0.2524], ["H", 0.1667, 0.1667, 0.2524], ["H", 0.3333, 0.5, 0.2524], ["H", 0.5, 0.8333, 0.2524], ["H", 0.5, 0.3333, 0.2524], ["H", 0.6667, 0.6667, 0.2524], ["H", 0.8333, 0.0, 0.2524], ["H", 0.6667, 0.1667, 0.2524], ["H", 0.8333, 0.5, 0.2524], ["H", 0.0, 0.8333, 0.2524], ["H", 0.0, 0.3333, 0.2524], ["Ga", 0.2323, 0.0219, 0.8813], ["O", 0.3353, 0.8732, 0.7642], ["O", 0.3587, 0.1768, 0.9652], ["O", 0.0497, 0.0135, 0.8758], ["O", 0.8935, 0.5023, 0.6758], ["Si", 0.8921, 0.6088, 0.8034], ["O", 0.2714, 0.7811, 0.8181], ["Si", 0.5982, 0.3964, 0.7991], ["O", 0.3445, 0.3725, 0.6668], ["N", 0.3898, 0.5703, 0.7261], ["Si", 0.9773, 0.5341, 0.7443], ["Ga", 0.5201, 0.1924, 0.8936], ["O", 0.6031, 0.5245, 0.7789], ["O", 0.1435, 0.4537, 0.9178], ["Si", 0.375, 0.8052, 0.7911], ["O", 0.7907, 0.6929, 0.8643], ["Ga", 0.9091, 0.1721, 0.7958], ["O", 0.246, 0.0449, 0.7075], ["O", 0.8633, 0.7368, 0.7931], ["O", 0.9572, 0.6486, 0.7239], ["N", 0.5756, 0.9075, 0.7132], ["O", 0.5877, 0.3576, 0.9141], ["O", 0.537, 0.6838, 0.6666], ["O", 0.2634, 0.7806, 0.9223], ["N", 0.1643, 0.8375, 0.867], ["O", 0.8083, 0.0293, 0.8221], ["O", 0.0156, 0.1173, 0.7705], ["Si", 0.2425, 0.2449, 0.6463], ["Si", 0.1727, 0.3292, 0.9298], ["Ga", 0.6894, 0.2285, 0.7545], ["O", 0.1631, 0.2685, 0.7209], ["O", 0.1904, 0.8721, 0.9653], ["O", 0.5189, 0.9205, 0.6562], ["Ga", 0.7082, 0.5454, 0.8962], ["O", 0.1574, 0.842, 0.622], ["O", 0.4589, 0.3287, 0.7156], ["Ga", 0.5672, 0.7327, 0.7241], ["O", 0.826, 0.6554, 0.9655], ["O", 0.1395, 0.5559, 0.7428], ["Si", 0.0809, 0.9897, 0.6952], ["O", 0.8027, 0.1451, 0.9639], ["Ga", 0.0029, 0.8374, 0.6394], ["N", 0.708, 0.7948, 0.7531], ["Si", 0.3713, 0.1712, 0.7287], ["O", 0.5724, 0.9349, 0.914], ["Ga", 0.8513, 0.9873, 0.7465], ["O", 0.1514, 0.5543, 0.8528], ["O", 0.4695, 0.3452, 0.8225], ["Si", 0.6427, 0.0035, 0.6817], ["Ga", 0.7928, 0.7924, 0.9466], ["O", 0.3633, 0.6915, 0.623], ["Si", 0.6476, 0.8905, 0.8228], ["O", 0.3283, 0.6591, 0.9661], ["Ga", 0.8352, 0.4962, 0.9469], ["O", 0.8407, 0.1716, 0.6218], ["O", 0.8281, 0.6801, 0.6239], ["Si", 0.4105, 0.367, 0.8525], ["O", 0.5362, 0.9149, 0.8033], ["O", 0.2251, 0.3859, 0.7706], ["O", 0.4729, 0.9832, 0.9633], ["O", 0.3607, 0.655, 0.7803], ["Ga", 0.1868, 0.6062, 0.9396], ["O", 0.8146, 0.0326, 0.8893], ["O", 0.7489, 0.4768, 0.8175], ["O", 0.0079, 0.5254, 0.9641], ["Si", 0.8987, 0.6471, 0.6912], ["Ga", 0.6491, 0.9896, 0.9484], ["O", 0.6753, 0.1674, 0.6853], ["Ga", 0.8481, 0.323, 0.6971], ["O", 0.5151, 0.5009, 0.9656], ["O", 0.6489, 0.8287, 0.6206], ["O", 0.3527, 0.0484, 0.9154], ["O", 0.7837, 0.9904, 0.6733], ["O", 0.3227, 0.3466, 0.9187], ["Ga", 0.448, 0.9342, 0.7334], ["O", 0.2758, 0.3907, 0.8462], ["O", 0.6413, 0.7422, 0.812], ["Si", 0.2768, 0.5399, 0.7541], ["O", 0.5267, 0.5024, 0.6226], ["Ga", 0.9297, 0.126, 0.652], ["O", 0.0298, 0.3386, 0.8149], ["O", 0.0205, 0.5113, 0.6208], ["O", 0.9524, 0.9519, 0.9631], ["O", 0.6575, 0.8325, 0.9655], ["Si", 0.7, 0.7008, 0.7826], ["Ga", 0.9788, 0.8014, 0.8617], ["Si", 0.51, 0.7764, 0.6427], ["O", 0.0278, 0.2642, 0.8677], ["O", 0.1075, 0.1141, 0.6671], ["O", 0.4967, 0.1241, 0.7345], ["O", 0.5332, 0.506, 0.8714], ["Ga", 0.3437, 0.4049, 0.7051], ["O", 0.282, 0.1693, 0.7577], ["Ga", 0.874, 0.3794, 0.6422], ["O", 0.9683, 0.9874, 0.718], ["Si", 0.3195, 0.9227, 0.9414], ["O", 0.9988, 0.6678, 0.8312], ["O", 0.9782, 0.9865, 0.6221], ["Si", 0.6475, 0.9917, 0.883], ["Si", 0.171, 0.2329, 0.7542], ["O", 0.8716, 0.558, 0.9106], ["O", 0.1553, 0.2981, 0.624], ["O", 0.6832, 0.3457, 0.9653], ["Si", 0.1207, 0.3899, 0.8442], ["O", 0.5975, 0.2652, 0.783], ["N", 0.5894, 0.8523, 0.8586], ["Si", 0.9873, 0.1244, 0.8866], ["O", 0.701, 0.3392, 0.624], ["O", 0.9578, 0.3025, 0.6683], ["Ga", 0.6434, 0.6021, 0.6523], ["O", 0.732, 0.6119, 0.6859], ["Si", 0.1607, 0.7073, 0.8437], ["Ga", 0.4519, 0.3417, 0.9431], ["O", 0.3163, 0.1774, 0.6247], ["O", 0.0475, 0.1712, 0.9186], ["O", 0.1648, 0.3283, 0.9646], ["N", 0.0108, 0.8231, 0.6785], ["O", 0.6928, 0.704, 0.9133], ["O", 0.6196, 0.1248, 0.8746], ["N", 0.8477, 0.3665, 0.7347], ["Ga", 0.6306, 0.7162, 0.8733], ["O", 0.7747, 0.1125, 0.7649], ["O", 0.378, 0.2107, 0.87], ["O", 0.9594, 0.5617, 0.7782]]}, "definitions": "The barrier for holes is the channel's valence edge less the insulator's, and that for electrons is the insulator's conduction edge less the channel's. By our own rule, the glass's valence edge passes over one filled level for every 20 anions, which in oxides usually puts it 0.2 to 0.7 eV under the highest, and with nitrogen can put it further. Its conduction edge passes over up to as many empty levels that are spread over fewer than ten atoms.", "run_times": ["r²SCAN and HSE06 on the channel's crystal (8 atoms): 8 s on 16 vCPUs (Intel Xeon).", "melt, quench and vibrations of the glass with PET-MAD, 6 runs (123 atoms): 1,172 to 3,433 s each on 4 vCPUs (AMD EPYC, Intel Xeon).", "r²SCAN relaxation of the glass in the DFT code, 6 runs (123 atoms): 211 to 495 s each on 16 vCPUs (AMD EPYC, Intel Xeon).", "levels of the glass in the DFT code, once with HSE06 and twice with dielectric-dependent PBE0, 6 runs (123 atoms): 395 to 811 s each on 16 vCPUs (AMD EPYC, Intel Xeon).", "melt and quench of the insulator on the channel with PET-MAD, 10 runs (292 atoms): 1,325 to 2,921 s each on 16 vCPUs (AMD EPYC).", "r²SCAN relaxation of the stack in the DFT code, 10 runs (388 atoms): 218 to 631 s each on 16 vCPUs (Intel Xeon)."]}